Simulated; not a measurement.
{"formula": "Fe7Co", "space_group": "Cmmm", "property": "relaxed structure and formation energy", "method": {"name": "r²SCAN", "program": "dft", "known_error": "On magnetic metals in our tests, it missed measured formation enthalpies by 0.08 eV per atom and volumes by 2% on average. Its competing phases and elements may have used one too. Put on one zero, their energies agreed within 0.13 meV per atom in nine of ten, but about one magnetic run in fifty ended in another state."}, "notes": ["A learned potential took the relaxation's first steps, and DFT finished it. No distortion of lower symmetry was looked for, except any that an order of spins or orbitals brings, so the crystal may be unstable against one.", "The hull is built from a list of measured and predicted phases of these elements, in the same method. Most of those were relaxed by a learned potential and then loosely by DFT, which in a few left the potential's cell as it was.", "In our tests the cohesive energies of 22 transition metals missed by 0.4 eV per atom on average, and a compound carries its elements' errors in proportion.", "The states at the Fermi level are averaged over about 0.1 eV.", "A label such as Fe1 counts that element's sites, in the structure's order.", "The formation energy is relative to ferromagnetic bcc Fe and ferromagnetic fcc Co (lower in r²SCAN than its usual form).", "r²SCAN puts the magnetic metals Cr, Fe and Co too low in energy beside many of their compounds, so one that has been made can seem unstable, most of all where that element is among its competing phases. In our tests, the formation energies of CoSb, Co₂P, Zr₂Co, HfCo₂, FeGe, FeSi and Cr₃Si lay about 0.1 to 0.2 eV per atom above measured ones, but those of Pt's alloys with Cr or Fe (CrPt₃, FePt, FePt₃ and Fe₃Pt) lay about as far below.", "r²SCAN can give a metal moments that are too large, or that the real one lacks, and can choose the wrong order."], "values": {"formation_energy_eV_per_atom": -0.067, "energy_above_hull_meV_per_atom": 2, "cohesive_energy_eV_per_atom": 4.74, "band_gap_eV": 0.0, "states_at_fermi_level_per_eV_per_atom": 0.61, "unenhanced_sommerfeld_coefficient_mJ_per_K2_per_mol_of_atoms": 1.45, "density_g_per_cm3": 8.05, "volume_Å3_per_atom": 11.6, "magnetic_order": "ferromagnetic", "kind_of_order_is_decided_in_this_method": true, "net_moment_μB_per_formula_unit": 20.37, "dimensions_of_bonding": 3, "is_polar": false, "nearest_neighbours_Å": {"Fe–Co": 2.45, "Fe–Fe": 2.47}, "neighbours": {"Fe1": "12 Fe (8 at 2.47 and 4 at 2.84 Å) and 2 Co at 2.86 Å", "Fe2": "13 Fe (8 at 2.48, 3 at 2.84 and 2 at 2.86 Å) and 1 Co at 2.88 Å", "Fe3": "2 Co at 2.45 Å and 12 Fe (6 at 2.47 to 2.48 and 6 at 2.81 to 2.90 Å)", "Co": "12 Fe (8 at 2.45, 2 at 2.86 and 2 at 2.88 Å) and 2 Co at 2.84 Å"}, "lowest_mixture_of_other_formulas": [{"formula": "Fe4Co", "space_group": "I4/mmm", "share_of_atoms": 0.625, "formation_energy_eV_per_atom": -0.109, "structure_is_from": "Alexandria"}, {"formula": "Fe", "share_of_atoms": 0.375}], "energy_above_that_mixture_meV_per_atom": 2}, "structure": {"cell": {"a": 5.716, "b": 11.431, "c": 2.842}, "sites": [["Fe", "2a", 0, 0, 0], ["Fe", "4i", 0, 0.2482, 0], ["Fe", "8q", 0.2462, 0.3767, 0.5], ["Co", "2b", 0.5, 0, 0]], "relaxed_in": "r²SCAN", "before_relaxation": {"source": "a calculated one from the Alexandria database", "space_group": "Cmmm", "cell": {"a": 5.659, "b": 11.388, "c": 2.851}, "sites": [["Fe", "2a", 0, 0, 0], ["Fe", "4i", 0, 0.2502, 0], ["Fe", "8q", 0.2497, 0.3756, 0.5], ["Co", "2b", 0.5, 0, 0]]}}, "notes_on_the_results": {"notes": ["Another structure of this formula, one from the Materials Project in space group Im-3m, lies 7 meV per atom above the crystal."]}, "run_times": {"relaxation_and_ground_state": ["The learned potential PET-OMat, first guess at the structure, which DFT may not use (8 atoms): 10 s on 4 vCPUs (AMD EPYC).", "r²SCAN single point, 14 runs: from 10 s (8 atoms, 324 k-points, light settings) to 42 s (16 atoms, 162 k-points, spin-polarised, light settings) on 4 vCPUs (AMD EPYC), summing to 6.0 min.", "r²SCAN single point, 19 runs (spin-polarised): from 7 s (16 atoms, 180 k-points, light settings) to 26 s (16 atoms, 432 k-points) on 16 vCPUs (AMD EPYC), summing to 4.0 min.", "r²SCAN relaxation, 5 runs (spin-polarised): from 17 s (8 atoms, 400 k-points, 6 steps) to 41 s (16 atoms, 200 k-points, 9 steps) on 16 vCPUs (AMD EPYC), summing to 2.2 min.", "r²SCAN single point, with its SCF unconverged, 4 runs (8 atoms, 324 k-points, spin-polarised, light settings): 2.5 to 3.0 min each on 4 vCPUs (AMD EPYC), summing to 11 min.", "r²SCAN single point, 7 runs (spin-polarised, light settings): from 39 s (8 atoms, 324 k-points) to 2.5 min (16 atoms, 180 k-points) on 16 vCPUs (AMD EPYC), summing to 10 min.", "r²SCAN single point (8 atoms, 324 k-points, spin-polarised, light settings): 1.8 min on 4 vCPUs (AMD EPYC).", "r²SCAN single point with band energies (8 atoms, 864 k-points, bands at 335 k-points, spin-polarised): 21 s on 16 vCPUs (AMD EPYC).", "Together these used 5.8 vCPU-hours."]}}